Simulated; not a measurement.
{"formula": "Ti3Al", "space_group": "P6_3/mmc", "property": "core-level shift in X-ray photoemission", "of": {"line": "Al 2p", "reference": "aluminium, in space group 225"}, "method": {"name": "r²SCAN without spin–orbit coupling, with a core electron lifted to the Fermi level on one atom in a supercell of 48 atoms, and the valence electrons relaxed (ΔSCF). Our own script subtracts the reference crystal's result", "program": "VASP 6.6.1", "known_error": "In our tests on 43 lines of metals it missed the measured shifts by 0.3 eV on average, and Pd's and Pt's in intermetallics were about 0.6 too high."}, "notes": ["A positive shift is a higher binding energy than the reference's. The initial-state part is from the level's depth in the ground state, and the screening part is positive where the hole is screened less well than in the reference. Satellites, vibrations and surfaces are left out.", "The level's depth is from the crystal's own cell, and the screening part from two runs of the supercell with the same settings, with the hole and without. There the hole's atom is a species of its own, and the others may have softer PAW files.", "The reference was calculated at its measured structure."], "caution": "The crystal's structure or ground state is in some doubt; see the notes after the results.", "structure": {"cell": {"a": 5.747, "c": 4.631}, "sites": [["Ti", "6h", 0.8298, 0.6596, 0.25], ["Al", "2c", "1/3", "2/3", 0.25]], "relaxed_in": "r²SCAN", "starting_structure": "a calculated one from the Materials Project"}, "values": {"binding_energy_from_the_fermi_level_eV": 71.27, "binding_energy_shift_eV": -1.43, "initial_state_part_eV": -1.66, "screening_part_eV": 0.23, "counted_from": "the Fermi level", "reference_counted_from": "the Fermi level"}, "ground_state": {"method": "r²SCAN", "program": "our DFT code", "energy_above_hull_meV_per_atom": 0, "magnetic_order": "none"}, "notes_on_the_results": {"notes": ["The remaining notes are on the crystal's structure and ground state.", "Only estimates put some other structures of this formula higher, so one may still be lower. They rest partly on a stored DFT result in VASP's r²SCAN, shifted by a fit to the scale of our DFT code's r²SCAN, and partly on a structure that a learned potential relaxed, and DFT didn't."]}, "run_times": {"this_property": ["VASP, r²SCAN ground state with its core levels, 2 runs: 12 s (1 atom, 23×23×23 k-mesh) and 70 s (8 atoms, 891 k-points) on 16 vCPUs (AMD EPYC).", "VASP, r²SCAN ΔSCF core-level binding energy from a ground state and a core-hole run, 2 runs (4×4×4 k-mesh): 77 s (27 atoms) and 11 min (48 atoms) on 16 vCPUs (AMD EPYC).", "Together these used 3.7 vCPU-hours.", "Its runs, timed or not, include those on its reference."]}}